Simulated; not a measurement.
{"formula": "SrCuPu2N4", "space_group": "Cmcm", "property": "Bader charges", "method": {"name": "r²SCAN, with Bader's analysis of the density", "program": "our DFT code", "known_error": "In our tests on over 100 crystals, our DFT code's and VASP's mean charges of an element differed by 0.01 e in the median, and by about 0.3 e at most, in perchlorates, where our DFT code's match a calculation with all the electrons."}, "notes": ["Sites are numbered by element in the order of the structure's list, and are given only where an element's atoms differ by 0.05 e or more.", "A Bader charge is not an oxidation state: in a salt it's usually smaller, and in an alloy it also counts how the atoms share the space.", "Our own script averages the atoms' charges, and gives any maximum of the density on a bond between two like atoms of a non-metal or metalloid to those atoms.", "Electrons between the atoms, as in an electride, count as an atom's unless the density has a maximum there.", "The values leave out spin–orbit coupling.", "The remaining notes are on the crystal's structure and ground state.", "A partly filled 5f shell has several states in r²SCAN, and a calculation can end in one that is up to 0.1 eV per atom above the lowest, with another gap and another ranking of the magnetic orders. In our tests, r²SCAN's volumes for metals with moments on plutonium ran from 6% too small to 10% too large.", "The ground state's moments on plutonium are the spins alone, without the orbital moments that spin–orbit coupling brings. The real moments on plutonium, and their order, may be quite different, and in many such metals they vanish.", "DFT can miss strong correlation in the 5f bands of plutonium, so the real states at the Fermi level may be quite different.", "r²SCAN can give a metal moments that are too large, or that the real one lacks, and can choose the wrong order."], "caution": "The crystal's structure or ground state is in some doubt; see the notes after the results.", "values": {"mean_charges_e": {"Sr": 1.49, "Cu": 0.56, "Pu": 2.01, "N": -1.52}, "charges_of_unlike_sites_e": {"N1": -1.59, "N2": -1.51, "N3": -1.49}, "mean_basin_volumes_Å3": {"Sr": 17.4, "Cu": 10.8, "Pu": 16.3, "N": 13.9}}, "structure": {"cell": {"a": 3.51, "b": 11.539, "c": 11.497}, "sites": [["Sr", "4c", 0, 0.0959, 0.25], ["Cu", "4c", 0, 0.8248, 0.25], ["Pu", "8f", 0, 0.3683, 0.0577], ["N", "4a", 0, 0, 0], ["N", "4c", 0, 0.4256, 0.25], ["N", "8f", 0, 0.2586, 0.6026]], "relaxed_in": "r²SCAN", "starting_structure": "a calculated one from the Alexandria database"}, "ground_state": {"method": "r²SCAN", "program": "our DFT code", "energy_above_hull_meV_per_atom": 3, "magnetic_order": "ferromagnetic", "kind_of_order_is_decided_in_this_method": false}, "notes_on_the_results": {"notes": ["The remaining notes are on the crystal's structure and ground state.", "The magnetic order is undecided, since the lowest states are too close to rank with confidence.", "Spin–orbit coupling takes the ground state's density of states at the Fermi level from 0.47 to 0.33 per eV per atom."]}, "run_times": {"this_property": ["Our DFT code, r²SCAN single point with Bader charges (16 atoms, 480 k-points, spin-polarised): 3.0 min on 16 vCPUs (Intel Xeon)."]}}